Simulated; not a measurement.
{"formula": "ScCu3Ge2", "space_group": "C2/m", "property": "relaxed structure and formation energy", "method": {"name": "r²SCAN", "program": "dft", "known_error": "On alloys and other crystals with few anions or none in our tests, it missed measured formation enthalpies by 0.05 eV per atom and volumes by 1.5% on average. Its competing phases and elements may have used any of our builds. Put on one zero, their energies agreed within 0.13 meV per atom in nine of ten, but about one magnetic run in fifty ended in another state."}, "notes": ["A learned potential took the relaxation's first steps, and DFT finished it. No distortion of lower symmetry was looked for, except any that an order of spins or orbitals brings, so the crystal may be unstable against one.", "The hull is built from a list of measured and predicted phases of these elements, in the same method. Most of those were relaxed by a learned potential and then loosely by DFT, which in a few left the potential's cell as it was.", "In our tests the cohesive energies of 22 transition metals missed by 0.4 eV per atom on average, and a compound carries its elements' errors in proportion.", "The states at the Fermi level are averaged over about 0.1 eV.", "A label such as Cu1 counts that element's sites, in the structure's order.", "The formation energy is relative to hcp Sc (ferromagnetic in r²SCAN, unlike the real metal; the moments lower that metal by about 40 meV per Sc atom), fcc Cu and diamond Ge.", "Our list of phases has no other structure of this formula, so none was compared."], "structure": {"cell": {"a": 14.861, "b": 3.956, "c": 6.373, "beta": 109.87}, "sites": [["Sc", "4i", 0.1196, 0, 0.1696], ["Cu", "4i", 0.0718, 0, 0.6778], ["Cu", "4i", 0.3069, 0, 0.0979], ["Cu", "4i", 0.3619, 0, 0.5084], ["Ge", "4i", 0.2354, 0, 0.6939], ["Ge", "4i", 0.483, 0, 0.1858]], "relaxed_in": "r²SCAN", "before_relaxation": {"source": "a calculated one from the Alexandria database", "space_group": "C2/m", "cell": {"a": 14.986, "b": 3.998, "c": 6.412, "beta": 109.49}, "sites": [["Sc", "4i", 0.1184, 0, 0.1671], ["Cu", "4i", 0.0719, 0, 0.6764], ["Cu", "4i", 0.3064, 0, 0.0968], ["Cu", "4i", 0.3638, 0, 0.5088], ["Ge", "4i", 0.2364, 0, 0.692], ["Ge", "4i", 0.4822, 0, 0.1861]]}}, "values": {"formation_energy_eV_per_atom": -0.321, "energy_above_hull_meV_per_atom": 55, "cohesive_energy_eV_per_atom": 4.23, "band_gap_eV": 0.0, "states_at_fermi_level_per_eV_per_atom": 0.28, "unenhanced_sommerfeld_coefficient_mJ_per_K2_per_mol_of_atoms": 0.66, "density_g_per_cm3": 7.18, "volume_Å3_per_atom": 14.68, "magnetic_order": "none", "dimensions_of_bonding": 3, "is_polar": false, "nearest_neighbours_Å": {"Cu–Ge": 2.4, "Cu–Cu": 2.46, "Sc–Cu": 2.8}, "neighbours": {"Sc": "7 Cu at 2.80 to 3.30 Å, 7 Ge at 2.83 to 3.20 Å and 1 Sc at 3.48 Å", "Cu1": "3 Ge (1 at 2.40 and 2 at 2.41 Å), 5 Cu (1 at 2.53, 2 at 2.66 and 2 at 2.73 Å) and 2 Sc at 2.97 and 3.30 Å", "Cu2": "4 Ge (1 at 2.43, 1 at 2.48 and 2 at 2.58 Å), 5 Cu (1 at 2.46, 2 at 2.63 and 2 at 2.73 Å) and 3 Sc (1 at 2.97 and 2 at 3.05 Å) [cuboctahedron]", "Cu3": "3 Cu (1 at 2.46 and 2 at 2.66 Å), 4 Ge (1 at 2.46, 2 at 2.53 and 1 at 2.54 Å) and 2 Sc at 2.80 Å", "Ge1": "7 Cu at 2.40 to 2.58 Å and 3 Sc (2 at 2.83 and 1 at 3.20 Å)", "Ge2": "4 Cu (2 at 2.41, 1 at 2.46 and 1 at 2.48 Å), 1 Ge at 2.58 Å and 4 Sc (2 at 2.86 and 2 at 3.00 Å)"}, "lowest_mixture_of_other_formulas": [{"formula": "Sc3Cu4Ge4", "space_group": "Immm", "share_of_atoms": 0.611, "formation_energy_eV_per_atom": -0.614, "structure_is_from": "the Materials Project"}, {"formula": "Cu", "share_of_atoms": 0.278}, {"formula": "Ge", "share_of_atoms": 0.111}], "energy_above_that_mixture_meV_per_atom": 55}, "notes_on_the_results": {"notes": ["No lower state came from starting with parallel or opposed spins.", "Its electrons could fill whole bands, but these overlap the next by at least 1.79 eV."]}, "run_times": {"relaxation_and_ground_state": ["The learned potential PET-MAD, first guess at the structure, which DFT may not use (12 atoms): 16 s on 4 vCPUs (Intel Xeon).", "r²SCAN single point, 4 runs (12 atoms): from 8 s (200 k-points, light settings) to 13 s (60 k-points, spin-polarised) on 4 vCPUs (AMD EPYC), summing to 39 s.", "r²SCAN single point, 9 runs: from 10 s (12 atoms, 200 k-points, spin-polarised, light settings) to 41 s (24 atoms, 120 k-points, spin-polarised, light settings) on 16 vCPUs (AMD EPYC), summing to 2.7 min.", "r²SCAN relaxation (12 atoms, 240 k-points, 5 steps): 10 s on 16 vCPUs (AMD EPYC).", "r²SCAN single point with band energies (12 atoms, 270 k-points, bands at 372 k-points): 21 s on 16 vCPUs (AMD EPYC).", "Together these used 55 vCPU-minutes."]}}